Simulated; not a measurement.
{"formula": "BaPd(PO4)2", "space_group": "C2/m", "property": "point defect", "of": {"defect": "La on Ba's site"}, "method": {"name": "r²SCAN supercell at one k-point, searched from several starting structures in PBEsol, corrected for its size, and set against HSE06's band edges", "program": "VASP 6.6.1, with our DFT code for the band edges and the permittivity, and pydefect 0.10.1 for the correction"}, "notes": ["Charges from +1 to −1 were calculated, in a supercell of 96 atoms whose images lie 10.6 Å apart. There, at one mean-value k-point, away from Γ, VASP relaxed eleven defect structures with PBEsol, and then, with r²SCAN, the best at each charge that the defect held. A relaxation stops, often at its first step in the second functional, once it is predicted to gain under 4 meV more in the first or 8 meV in the second, and that gain is counted. One that runs out of steps may have up to 50 meV left. The size correction (after Kumagai and Oba) uses a static permittivity of 7.2 to 12.8 by axis.", "Only the nearest neighbours are listed, so longer bonds may be left out.", "The remaining notes are on the crystal's structure and ground state.", "In our tests on compounds of Rh, Ir, Pd, Pt or Au with oxygen or a halogen, the gap in r²SCAN was typically 30 to 50% narrower than HSE06's, which may itself be too wide."], "caution": "Some of these results are doubtful; see the notes after them.", "structure": {"cell": {"a": 7.972, "b": 5.216, "c": 7.779, "beta": 95.59}, "sites": [["Ba", "2a", 0, 0, 0], ["Pd", "2c", 0, 0, 0.5], ["P", "4i", 0.3747, 0, 0.6963], ["O", "4i", 0.2471, 0, 0.5371], ["O", "4i", 0.3152, 0, 0.8753], ["O", "8j", 0.0098, 0.2577, 0.3118]], "relaxed_in": "r²SCAN", "starting_structure": "a calculated one from the Open Quantum Materials Database"}, "values": {"stable_charges": null, "transition_levels": null}, "ground_state": {"method": "r²SCAN", "program": "our DFT code", "energy_above_hull_meV_per_atom": 2, "magnetic_order": "none"}, "notes_on_the_results": {"notes": ["The band edges are HSE06's, by our DFT code, 2.6 eV apart. Aligned by the mean electrostatic potential, HSE06's valence-band top lies 1.03 eV below r²SCAN's, and its conduction-band bottom 0.32 eV above r²SCAN's, whose gap is 1.25 eV with the supercell's settings. Unless it is said below, a deep level stays put while those edges move, so its depth changes by that edge's shift.", "The defect's levels aren't settled, since at a charge of 0 and −1 a run didn't finish or didn't settle.", "The study goes on without counting those runs of the defect, so none of the numbers below is settled. That leaves no calculated state at a charge of −1, though one there may be stable. It may lie far lower, so any formation energy below may be far too high, and any charge beyond those that were calculated is a guess. As the Fermi level rises through the gap, the defect's charge goes from +1 to 0. (+1/0) lies 1.57 eV above the valence-band top and 1.04 eV below the conduction-band bottom: its electron traps itself on a single Pd (one with 6 O neighbours). That comes from the closed shell's own orbital, counted from the band edge, which avoids the self-interaction that spreads such a carrier. This level moves with that edge, so HSE06's shift is no part of its depth. A missing state could only deepen the donor level.", "At a charge of +1, it has 8 O at 2.60 to 2.74 Å, where Ba had 10 O at 2.77 to 3.10 Å (of which 2 O are now 3.34 Å away). At a charge of 0 the defect has the trapped electron. 51% of its orbital is on one Pd, with 23% in all on two O nearby. The Pd's 6 bonds to O, of 1.96 to 2.03 Å, lengthen by between 0.01 and 0.18 Å.", "Formation energy, not settled: 0.70 eV with the Fermi level in mid-gap (−0.61 eV at the valence-band top and 0.96 eV at the conduction-band bottom), with chemical potentials, counted from the elements at 0 K, of −11.89 eV for La and −8.95 eV for Ba, in equilibrium with solid BaPdP₂O₇ from the Materials Project, solid PdO₂ (structure by analogy), solid LaPO₄ from the Materials Project and solid PdP₂O₇ (structure by analogy). By these energies the crystal can't form from O₂ at 1000 K and 1 bar (−1.10 eV for O), so the growth that needs the least of that gas is taken, whether or not it is the best. Where the energy is below zero, the defect would form until it had moved the Fermi level.", "At a charge of 0 the defect can capture a hole from the valence-band top, which frees 1.57 eV. Its luminescence isn't settled, since its levels aren't, so these numbers are only for information. The atoms then move, by 2.6 amu^½ Å in mass-weighted distance, and give 0.65 eV to phonons, so the emission peaks at 0.91 eV. Of that relaxation, 0.20 eV is the correction for the cell's size, mostly for the ions' polarisation beyond it. The motion and its forces are only those within the cell. By the forces that set off that motion, the phonons' mean energy is 68 meV, and so the Huang–Rhys factor is 9.6. That makes the band 0.50 eV wide at half its height in the cold, and 0.53 eV at 300 K. The two states' parabolas cross 0.32 eV up, which is the classical barrier to capture without light. Any error in HSE06's gap passes into these energies.", "At a charge of 0 and −1 at least one starting structure didn't settle, or rearranged the whole cell, and is left out. Where La has a partly filled d or f shell, its levels are less sure, since r²SCAN misplaces such a shell. At a charge of −1 the extra electrons spread widely from each of the search's usual starting structures that settled in PBEsol, whose conduction band lies too low. A DX centre isn't ruled out."], "on_the_method": {"known_error": "Twenty donors' levels were 0.15 eV from measured ones on average, but the seven deeper than 0.1 eV were 0.4 off and the worst 1.4; formation energies were 0.5 eV off for Schottky and Frenkel pairs, nearly all in halides, and a like calculation of neutral oxygen vacancies was 0.8 eV off."}}, "run_times": {"this_property": ["Our DFT code, r²SCAN single point (12 atoms, 64 k-points): 9 s on 4 vCPUs (Intel Xeon).", "Our DFT code, HSE06 single point with band energies (12 atoms, 108 k-points, bands at 9 k-points): 4.3 min on 16 vCPUs (Intel Xeon).", "Our DFT code, r²SCAN single point with band energies (12 atoms, 108 k-points, bands at 4 k-points): 15 s on 4 vCPUs (Intel Xeon).", "Our DFT code, r²SCAN DFPT Γ-point phonons, permittivity and Born charges with their ground state (12 atoms, 96 k-points, further k-points of its own for the field's response): 31 s on 16 vCPUs (Intel Xeon).", "pydefect, finite-size charge corrections, 17 runs: 2 to 4 s each on 4 vCPUs, summing to 41 s.", "Its runs, timed or not, include those on the perfect crystal, and any on an element, but not those behind its hull of competing phases."]}}